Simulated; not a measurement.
{"formula": "SnTe", "space_group": "Pm-3m", "property": "surface energy and work function", "of": {"face": "(1 1 1)", "termination": "half a plane of Te, with Sn at 1.11 Å beneath it as cut"}, "method": {"name": "r²SCAN+rVV10 on a slab", "program": "dft", "known_error": "In our r²SCAN tests, work functions were 0.2 eV too low on average and up to 0.7 (37 faces of 16 crystals), and five elements' mean surface energies within 21% of measurement; compounds' are untested."}, "notes": ["The surface stress is rough: in our test on one face of a metal, it went from 0.8 to 1.9 N/m with the mesh and the thickness.", "The cut leaves half of one plane on each side, and a face that ends in a whole plane can have very different values.", "The cut breaks 23.3 Sn–Te (3.34 Å) bonds per nm², for the two new faces together.", "The slab is bare and stoichiometric. A learned potential (PET-OMat) chose its cut and starting positions, from which r²SCAN+rVV10 relaxed it, with its middle held. A reconstruction may have been missed, and no other thickness was tried.", "The values leave out spin–orbit coupling.", "The remaining notes are on the crystal's structure and ground state.", "A real form can lie above another if it is made at high pressure or temperature. DFT can also misrank two forms, as r²SCAN puts rutile above anatase, and hcp Co above bcc."], "caution": "Some of these results are doubtful; see the notes after them.", "structure": {"cell": {"a": 3.855}, "sites": [["Sn", "1a", 0, 0, 0], ["Te", "1b", 0.5, 0.5, 0.5]], "relaxed_in": "r²SCAN+rVV10", "starting_structure": "a calculated one from the Materials Project", "slab": {"atoms": 28, "thickness_A": 15.6, "surface_cell": {"a": 5.45, "b": 9.44, "gamma": 90.0}}}, "values": {"surface_energy_J_per_m2": null, "work_function_eV": 4.95, "tensile_surface_stress_averaged_over_directions_N_per_m": 1.8, "outer_atoms_move_out_from_slab_middle_A": {"Te": 1.06}}, "measured": ["Measured on SnTe (cubic, Fm-3m): work function 5.4 eV (298 K).", "Measured on SnTe (Fm-3m): work function 5.1 eV (8e+20 carriers per cm³, p-type, from Al-Al2O3-SnTe junction, tunnelling)."], "ground_state": {"method": "r²SCAN+rVV10", "program": "dft", "energy_above_hull_meV_per_atom": 286, "magnetic_order": "none"}, "notes_on_the_results": {"notes": ["Relaxed in a learned potential, the crystal would itself distort in this face's cell. That may have lowered the surface energy by up to 0.07 J/m², so it isn't given as a value. The slab's free planes may have distorted too, so its other values are less sure.", "Relaxing moves Sn atoms by up to 1.8 Å, so the values are of a face that has rearranged, and may no longer end as it was cut.", "The atoms of so soft a crystal can stay where the learned potential left them, with forces under the limit, so the outer atoms' moves are unsure.", "Another cut of this face, which the learned potential puts about as low or lower, wasn't calculated to the end or failed a check.", "The remaining notes are on the crystal's structure and ground state.", "The crystal lies 286 meV per atom above another structure of this formula, a measured one (COD 4031692) in space group Fm-3m."]}, "run_times": {"this_property": ["The learned potential PET-OMat, first guess at the structure, which DFT may not use (2 atoms): 8 s on 4 vCPUs (AMD EPYC).", "The learned potential PET-OMat, screening and relaxations of candidate slabs, 3 runs (at most 112 atoms): from 28 s (1 face) to 2.1 min (8 faces) on 16 vCPUs (AMD EPYC), summing to 3.4 min.", "r²SCAN+rVV10 relaxation in a fixed cell, 4 runs (cell with vacuum): from 16 s (12 atoms, 70 k-points, 5 steps) to 88 s (28 atoms, 28 k-points, 10 steps) on 16 vCPUs (AMD EPYC), summing to 3.4 min.", "r²SCAN+rVV10 relaxation in a fixed cell (16 atoms, 49 k-points, cell with vacuum, 5 steps): 32 s on 4 vCPUs (Intel Xeon 6975P-C).", "r²SCAN+rVV10 single point, 5 runs: from 17 s (4 atoms, 1,700 k-points) to 2.6 min (28 atoms, 60 k-points, cell with vacuum) on 4 vCPUs, summing to 4.7 min.", "r²SCAN+rVV10 single point, 3 runs (cell with vacuum): from 14 s (12 atoms, 150 k-points) to 45 s (28 atoms, 60 k-points) on 16 vCPUs (AMD EPYC), summing to 74 s.", "Together these used 2.5 vCPU-hours.", "These runs were for 5 cuts of its faces together."]}}